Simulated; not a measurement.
{"formula": "Ag4PaF10", "space_group": "I4/m", "property": "orbital make-up of the electronic states", "method": {"name": "r²SCAN, with Löwdin's projections of the states", "program": "our DFT code", "known_error": "In our tests on 61 crystals, our DFT code and VASP agreed within 0.05 eV on a centre and 1 point on a share nine times in ten, but another choice of orbitals often changes a share by 10 to 60% of itself, and typically moves a centre by 0.1 eV, or by 0.3 for an early metal's d and 0.7 for a metal's p."}, "notes": ["Our DFT code projects the states on free atoms' orbitals, made orthogonal by Löwdin's method, and our own script averages over energy, so counts and shares are approximate.", "A shell's centre is the mean energy of the middle 80% of its filled states, over all its element's atoms, and its marks are the means around their 10% and 90% points. Its count includes its share of the bonds, so a formally empty shell has one too.", "What a shell has below the lowest energy that is counted, as in the 2s bands of N, O and F, is left out, so its count can be short.", "Energies are from the Fermi level, and states are counted down to −12 eV. A shell may have gaps between its marks, so its centre is a mean and needn't be a level. Weight in a distant band can pull a mark far out, and the centre too.", "In reality the 5f states of Pa are much changed by spin–orbit coupling and by correlation, which are left out, so their figures are only a rough guide.", "Densities of states are of both spins, and are converged to about 5%, except beside narrow peaks and in dips. Those at the Fermi level are averaged over about 0.1 eV, so beside a steep edge they take in its tail.", "The rest of the states lies in shells that aren't named, such as most elements' outer s, or in no orbital, as between the atoms. Most metals' empty p shells aren't projected on, so their neighbours' counts and shares take in part of that weight.", "The d shell of Pa is wide enough to take in part of the neighbours' states, so its weight in the filled states and at the Fermi level can be too high.", "The remaining notes are on the crystal's structure and ground state.", "Few compounds of Pa have been made, so a missing competing phase is likelier than usual.", "Without a U, r²SCAN can turn an insulating oxide or halide with moments into a metal.", "r²SCAN can give a metal moments that are too large, or that the real one lacks, and can choose the wrong order."], "caution": "The crystal's structure or ground state is in some doubt; see the notes after the results.", "structure": {"cell": {"a": 8.889, "c": 5.561}, "sites": [["Ag", "8h", 0.1887, 0.4129, 0], ["Pa", "2a", 0, 0, 0], ["F", "4d", 0, 0.5, 0.25], ["F", "16i", 0.1134, 0.1678, 0.2311]], "relaxed_in": "r²SCAN", "starting_structure": "a calculated one from the Alexandria database"}, "values": {"filled_shells": {"Ag 4d": {"electrons_per_atom": 9.8, "centre_eV": -1.34, "lower_mark_eV": -3.3, "upper_mark_eV": -0.6}, "Pa 6d": {"electrons_per_atom": 1.3, "centre_eV": -5.57, "lower_mark_eV": -5.9, "upper_mark_eV": -3.9}, "Pa 5f": {"electrons_per_atom": 1.3, "centre_eV": -4.33, "lower_mark_eV": -5.3, "upper_mark_eV": -2.0}, "F 2p": {"electrons_per_atom": 5.5, "centre_eV": -4.22, "lower_mark_eV": -5.6, "upper_mark_eV": -2.4}}, "states_at_the_fermi_level_per_eV_per_atom": 0.76, "mean_states_per_eV_per_atom_in_ranges_from_the_fermi_level": {"−1.5 to 0 eV": 1.4, "−0.3 to 0 eV": 0.38, "0 to 0.3 eV": 0.23, "0 to 1.5 eV": 0.047}, "shares_at_the_fermi_level_percent": {"Ag 4d": 72, "F 2p": 26, "Pa 5f": 1, "the rest": 1}, "states_at_the_fermi_level_per_eV_per_atom_of_its_element": {"Ag 4d": 2.04, "Pa 6d": 0.022, "Pa 5f": 0.1, "F 2p": 0.3}}, "ground_state": {"method": "r²SCAN", "program": "our DFT code", "energy_above_hull_meV_per_atom": 17, "magnetic_order": "ferromagnetic", "kind_of_order_is_decided_in_this_method": false}, "notes_on_the_results": {"notes": ["Within 1.5 eV of the Fermi level the density of states, per eV and atom and averaged over about 0.1 eV, is highest (3.78) at the lower end of that range. Within 1.5 eV of the Fermi level it is lowest (0.000) at +1.15 eV.", "The remaining notes are on the crystal's structure and ground state.", "The magnetic order is undecided, since the lowest states are too close to rank with confidence.", "The ground state's Fermi level lies less than 0.1 eV below a gap of about 2.2 eV, with 1 hole between them for every 15 atoms."]}, "run_times": {"this_property": ["Our DFT code, r²SCAN single point with density of states (15 atoms, 8×8×8 k-mesh, 14×14×14 k-mesh for the density of states, spin-polarised): 1.7 min on 16 vCPUs (Intel Xeon)."]}}